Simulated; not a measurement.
{"material": "amorphous SiO₂/largely crystalline HfO₂ with an oxide layer of 50% Ra and 50% Yb", "family": "dipole layers between amorphous silica and largely crystalline hafnia", "design": {"dopant": "Yb", "codopant": "Ra", "share": 50}, "added_cations_1e14_per_cm2": {"Ra": 3.63, "Yb": 3.63}, "method": "Learned potentials made this structure. NEP89 quenched the two films, and PET-MAD relaxed them, and then, with every mass set to 25 u, melted the middle of the stack at 5000 K, held it at 3200 K for 4.5 ps, cooled it to 1400 K in 9 ps and then to 100 K, and relaxed it. r²SCAN in VASP at 420 eV (PAW, Γ point, dipole correction) then relaxed it for up to 12 steps, towards 0.12 eV/Å. Atoms tagged 0 stayed where the potentials put them, and those tagged 2 moved as one body. A threshold shift is the vacuum step of a blank, which is the same stack with a layer of HfO₂, less this stack's. The learned potential is poor for open 4f shells, so it melted Lu in place of Yb, and only the DFT relaxation tells the two apart. There Yb is trivalent, with its 4f electrons held in the core, so their levels are left out of the gap. Our DFT code has no PAW file of Eu, Gd or Yb with 4f in the core, so VASP calculated these cells. The undoped ones are our DFT code's.", "check_against_measurements": "This method missed its check: for six elements, differences between mean shifts were 0.32 V off, where 0.25 was allowed and predicting no change gives 0.44. That supports a large change's direction, and not its size. The other quantities are unchecked. No measured shift was compared for Ra. No measured shift was compared for Yb.", "limits": "There is no silicon channel, gate metal or fixed charge, and the layer was put at the interface by hand. The potentials have no explicit long-range electrostatics. PET-MAD's energies favour large dipoles more than r²SCAN's do, so it probably exaggerates differences between layers. The slab's free faces can set its gap. The melt's height is fixed by an assumed volume for each oxide, which the added thickness mostly repeats.", "note": "This is one small glass. Its step scatters from glass to glass by 0.6 to 1.2 V, depending on the layer, so only the mean of many is a prediction. A state's shares are of its weight inside VASP's PAW spheres, and another division would give other shares.", "zero_of_the_shifts": "The blank only adds HfO₂ to HfO₂, which should shift nothing, yet its vacuum step lies 0.26 ± 0.05 V from that of the stack with no layer, for an unknown cause. So the zero of these shifts is unsure by about that much, and those from the blank were mostly more negative than the measured ones.", "threshold_shift_of_all_cells_V": {"mean": -0.791, "standard_error": 0.085, "cells": 128, "mean_from_the_stack_with_no_layer": -0.526}, "r2SCAN": {"vacuum_step_hafnia_less_silica_eV": -2.862, "slab_gap_eV": 2.067, "highest_filled_state_shares": {"O": 0.97, "Si": 0.01, "Hf": 0.0, "Yb": 0.02, "Ra": 0.0}, "lowest_empty_state_shares": {"O": 0.22, "Si": 0.0, "Hf": 0.75, "Yb": 0.02, "Ra": 0.0}, "threshold_shift_V": 1.021, "largest_force_left_eV_per_angstrom": 0.346, "dopants": {"Ra": {"effective_coordination_number": 6.63, "oxygen_bond_angstrom": 2.84, "share_of_its_oxygens_on_Si": 0.28, "share_of_its_oxygens_on_Hf": 0.84}, "Yb": {"effective_coordination_number": 4.5, "oxygen_bond_angstrom": 2.169, "share_of_its_oxygens_on_Si": 0.53, "share_of_its_oxygens_on_Hf": 0.53}}, "Si_O_Si_bridges": 41, "oxygens_on_one_Si": 14, "O_O_bonds": 0}, "structure_from_the_learned_potentials": {"cell_angstrom": [10.5, 10.5, 30.0], "elements": "O Si O Si O O Si Si O Si O Si O O O O Si O O O O Si Si O O O Si O O O O O Si O O O O Si O O O O Si O O Si Si Si O O O Si O O Si O O O O O O Si Si O O O O O Si Si Si Si O Hf O O Hf O O O Hf Hf O O O Hf O Hf O Hf O O Hf O O O O Hf O O O O O Hf Hf O O Hf Hf O O Hf Hf O Hf O O Hf O O O O O O O O Hf O Hf O Hf O O O O O O Hf O O O Hf Hf Hf O O Yb O Ra O Yb O Ra O O O Ra O Yb O Yb Ra", "tags": "001110000111110001010111100110010101011101101011111100110110000000000011112222222112121111212222121111112121222222222121111222211122121211112111111111111111111111", "positions_angstrom": [[10.264, 2.8, 5.739], [2.263, 7.018, 7.284], [3.774, 8.773, 15.702], [9.04, 1.165, 11.131], [3.925, 7.455, 11.346], [3.798, 2.827, 8.529], [10.419, 5.594, 7.779], [8.931, 3.667, 6.248], [3.517, 6.931, 6.281], [8.886, 6.805, 15.575], [5.427, 1.573, 10.3], [4.302, 2.736, 10.059], [7.631, 4.102, 12.992], [5.611, 9.464, 11.041], [2.628, 7.058, 8.864], [5.298, 7.05, 8.105], [6.586, 6.3, 8.697], [8.653, 6.855, 13.978], [7.691, 7.498, 8.762], [8.87, 6.995, 11.232], [1.378, 5.684, 7.101], [1.121, 5.045, 12.421], [5.207, 8.262, 12.008], [9.14, 2.47, 10.195], [10.472, 0.339, 11.13], [4.754, 1.205, 6.587], [3.985, 2.627, 6.924], [7.712, 0.412, 10.577], [1.085, 5.964, 13.726], [5.816, 10.239, 8.558], [1.142, 0.468, 6.37], [8.283, 9.165, 12.857], [9.658, 3.0, 8.81], [4.88, 8.835, 13.516], [2.437, 2.69, 6.376], [4.814, 4.157, 10.433], [10.167, 6.987, 8.556], [8.142, 7.626, 12.574], [4.582, 3.817, 13.123], [9.008, 1.875, 12.62], [7.506, 3.908, 5.462], [1.488, 8.484, 10.859], [6.173, 0.17, 10.089], [3.308, 9.922, 7.68], [10.179, 4.349, 12.137], [5.055, 7.336, 6.517], [0.436, 9.566, 10.197], [9.021, 7.504, 9.645], [6.716, 5.764, 10.156], [9.734, 3.45, 14.611], [9.474, 9.009, 9.874], [5.335, 8.798, 15.102], [1.452, 8.335, 6.776], [1.031, 9.946, 8.776], [2.481, 7.207, 10.506], [3.16, 2.337, 11.18], [5.306, 8.948, 6.294], [5.728, 5.877, 18.192], [6.455, 7.204, 12.391], [5.923, 6.235, 5.652], [10.247, 4.506, 8.962], [1.723, 9.815, 7.354], [6.281, 4.722, 6.223], [6.855, 5.044, 7.712], [4.933, 3.802, 6.295], [8.547, 2.899, 7.631], [9.44, 5.187, 6.558], [0.447, 2.175, 8.224], [0.943, 2.064, 6.655], [4.836, 10.209, 7.252], [3.355, 2.853, 12.708], [9.113, 3.521, 13.102], [5.684, 8.988, 18.036], [9.119, 0.213, 19.895], [0.49, 6.379, 24.475], [0.485, 8.821, 24.536], [9.239, 2.433, 24.114], [2.236, 6.428, 22.516], [3.985, 6.378, 24.473], [2.237, 1.181, 22.532], [2.236, 7.674, 24.105], [10.388, 8.177, 17.83], [10.469, 1.743, 19.421], [9.236, 9.153, 22.723], [8.084, 0.765, 18.254], [5.738, 2.433, 24.114], [3.964, 10.167, 21.014], [5.634, 9.371, 20.141], [7.879, 5.772, 16.323], [2.089, 8.901, 20.538], [5.733, 6.432, 22.515], [3.268, 0.466, 16.932], [0.489, 5.016, 22.998], [2.236, 3.899, 22.717], [7.487, 8.821, 24.538], [0.487, 3.578, 24.532], [10.441, 6.723, 16.134], [9.236, 7.677, 24.106], [2.194, 10.086, 18.97], [6.064, 10.172, 15.572], [4.1, 4.81, 20.869], [1.913, 7.85, 17.395], [1.302, 1.419, 15.61], [8.823, 7.062, 20.445], [3.987, 10.268, 23.014], [2.76, 2.392, 19.727], [9.239, 6.429, 22.519], [6.32, 0.726, 17.354], [7.488, 10.269, 23.016], [5.738, 3.904, 22.719], [7.488, 1.136, 24.491], [2.237, 2.431, 24.114], [0.487, 10.268, 23.015], [9.24, 3.899, 22.715], [7.49, 5.015, 22.996], [0.49, 1.134, 24.491], [3.985, 8.819, 24.534], [1.221, 2.382, 20.868], [3.988, 1.133, 24.49], [7.38, 10.263, 20.883], [3.788, 8.073, 19.616], [2.714, 5.236, 15.937], [7.75, 5.341, 20.876], [5.738, 9.157, 22.727], [7.49, 3.578, 24.529], [5.737, 1.185, 22.532], [5.736, 7.675, 24.105], [6.484, 2.496, 16.704], [3.483, 9.054, 17.782], [0.08, 10.149, 17.442], [3.986, 5.015, 22.997], [2.236, 9.154, 22.723], [8.987, 6.477, 18.588], [9.238, 1.18, 22.533], [0.673, 7.586, 19.877], [7.485, 6.381, 24.469], [6.833, 7.574, 19.951], [1.377, 1.223, 17.708], [0.6, 4.224, 20.83], [0.979, 3.197, 17.415], [3.986, 3.576, 24.53], [6.971, 7.309, 17.633], [2.696, 0.151, 14.939], [5.848, 5.432, 20.157], [1.975, 3.719, 13.05], [3.331, 1.559, 13.708], [6.074, 4.906, 11.831], [6.012, 7.487, 15.74], [5.392, 4.553, 15.511], [1.821, 5.841, 11.168], [4.838, 2.254, 20.531], [1.394, 9.274, 14.533], [8.618, 3.651, 18.054], [6.178, 3.541, 19.669], [0.52, 10.271, 20.963], [5.384, 0.7, 19.16], [2.23, 5.251, 18.862], [9.067, 8.856, 19.336], [1.243, 3.72, 15.307], [8.586, 8.227, 16.488], [1.903, 7.166, 15.204], [9.366, 0.04, 14.701]]}, "structure_after_r2SCAN": {"cell_angstrom": [10.5, 10.5, 30.0], "elements": "O Si O Si O O Si Si O Si O Si O O O O Si O O O O Si Si O O O Si O O O O O Si O O O O Si O O O O Si O O Si Si Si O O O Si O O Si O O O O O O Si Si O O O O O Si Si Si Si O Hf O O Hf O O O Hf Hf O O O Hf O Hf O Hf O O Hf O O O O Hf O O O O O Hf Hf O O Hf Hf O O Hf Hf O Hf O O Hf O O O O O O O O Hf O Hf O Hf O O O O O O Hf O O O Hf Hf Hf O O Yb O Ra O Yb O Ra O O O Ra O Yb O Yb Ra", "tags": "001110000111110001010111100110010101011101101011111100110110000000000011112222222112121111212222121111112121222222222121111222211122121211112111111111111111111111", "positions_angstrom": [[10.264, 2.8, 5.739], [2.263, 7.018, 7.284], [3.331, 8.979, 15.54], [8.951, 1.176, 11.124], [3.81, 7.418, 11.297], [3.798, 2.827, 8.529], [10.419, 5.594, 7.779], [8.931, 3.667, 6.248], [3.517, 6.931, 6.281], [8.492, 6.906, 15.461], [5.366, 1.671, 10.314], [4.189, 2.786, 10.07], [7.319, 4.112, 12.888], [5.414, 9.573, 10.997], [2.628, 7.058, 8.864], [5.298, 7.05, 8.105], [6.586, 6.3, 8.697], [8.38, 6.906, 13.866], [7.691, 7.498, 8.762], [8.802, 7.09, 11.208], [1.378, 5.684, 7.101], [0.823, 5.094, 12.308], [5.029, 8.339, 11.913], [9.109, 2.452, 10.166], [10.392, 0.361, 11.143], [4.754, 1.205, 6.587], [3.985, 2.627, 6.924], [7.62, 0.429, 10.574], [0.764, 5.999, 13.628], [5.816, 10.239, 8.558], [1.142, 0.468, 6.37], [8.094, 9.264, 12.8], [9.658, 3.0, 8.81], [4.575, 8.88, 13.386], [2.437, 2.69, 6.376], [4.53, 4.27, 10.432], [10.167, 6.987, 8.556], [7.978, 7.731, 12.479], [4.268, 3.831, 13.078], [8.829, 1.94, 12.579], [7.506, 3.908, 5.462], [1.41, 8.508, 10.853], [6.083, 0.25, 10.079], [3.308, 9.922, 7.68], [9.867, 4.428, 12.034], [5.055, 7.336, 6.517], [0.384, 9.618, 10.186], [9.021, 7.545, 9.619], [6.661, 5.719, 10.151], [9.385, 3.6, 14.54], [9.436, 9.065, 9.802], [4.905, 8.998, 14.969], [1.452, 8.335, 6.776], [1.031, 9.946, 8.776], [2.361, 7.209, 10.472], [2.997, 2.33, 11.111], [5.306, 8.948, 6.294], [5.263, 6.103, 18.02], [6.302, 7.329, 12.271], [5.923, 6.235, 5.652], [10.247, 4.506, 8.962], [1.723, 9.815, 7.354], [6.281, 4.722, 6.223], [6.855, 5.044, 7.712], [4.933, 3.802, 6.295], [8.547, 2.899, 7.631], [9.44, 5.187, 6.558], [0.447, 2.175, 8.224], [0.943, 2.064, 6.655], [4.836, 10.209, 7.252], [3.046, 2.888, 12.634], [8.816, 3.592, 13.007], [5.211, 9.195, 17.897], [8.685, 0.337, 19.416], [-0.03, 6.563, 24.246], [-0.035, 9.005, 24.307], [8.719, 2.617, 23.885], [1.716, 6.612, 22.287], [3.465, 6.562, 24.244], [1.717, 1.365, 22.303], [1.716, 7.858, 23.876], [9.906, 8.288, 17.696], [9.958, 1.973, 19.241], [8.716, 9.337, 22.494], [7.5, 0.991, 17.942], [5.218, 2.617, 23.885], [3.46, 10.307, 20.819], [5.189, 9.595, 19.97], [7.411, 5.945, 16.184], [1.593, 9.085, 20.33], [5.213, 6.616, 22.286], [2.869, 0.67, 16.806], [-0.031, 5.2, 22.769], [1.716, 4.083, 22.488], [6.967, 9.005, 24.309], [-0.033, 3.762, 24.304], [10.03, 6.796, 16.052], [8.716, 7.861, 23.878], [1.767, 10.287, 18.804], [5.619, 10.388, 15.405], [3.576, 4.992, 20.676], [1.427, 8.1, 17.221], [0.794, 1.527, 15.591], [8.287, 7.23, 20.241], [3.467, 10.452, 22.785], [2.194, 2.556, 19.505], [8.719, 6.613, 22.29], [5.681, 0.965, 17.159], [6.968, 10.453, 22.788], [5.218, 4.088, 22.49], [6.968, 1.32, 24.262], [1.717, 2.615, 23.885], [-0.033, 10.452, 22.786], [8.72, 4.083, 22.486], [6.97, 5.199, 22.767], [-0.03, 1.318, 24.262], [3.465, 9.003, 24.306], [0.672, 2.622, 20.672], [3.468, 1.317, 24.261], [6.945, 10.437, 20.633], [3.264, 8.221, 19.419], [2.259, 5.457, 15.87], [7.201, 5.522, 20.692], [5.218, 9.341, 22.498], [6.97, 3.762, 24.3], [5.217, 1.369, 22.303], [5.216, 7.859, 23.876], [5.778, 2.741, 16.607], [3.025, 9.235, 17.632], [-0.502, 10.357, 17.631], [3.466, 5.199, 22.768], [1.716, 9.338, 22.494], [8.506, 6.58, 18.436], [8.718, 1.364, 22.304], [0.156, 7.791, 19.652], [6.965, 6.565, 24.24], [6.3, 7.747, 19.813], [0.965, 1.467, 17.635], [0.071, 4.456, 20.66], [0.607, 3.399, 17.284], [3.466, 3.76, 24.301], [6.527, 7.522, 17.482], [2.16, 0.285, 14.858], [5.317, 5.652, 19.959], [1.657, 3.763, 12.926], [2.888, 1.601, 13.629], [5.78, 5.046, 11.813], [5.582, 7.713, 15.653], [4.924, 4.847, 15.392], [1.612, 5.88, 11.106], [4.306, 2.493, 20.33], [0.87, 9.393, 14.513], [8.063, 3.839, 17.849], [5.643, 3.762, 19.494], [-0.006, 10.404, 20.741], [4.882, 0.918, 19.036], [1.77, 5.488, 18.593], [8.429, 8.93, 19.059], [0.868, 3.913, 15.195], [8.192, 8.355, 16.317], [1.443, 7.312, 15.08], [8.829, 0.253, 14.707]]}, "run_times": ["melt and quench of 2 cells with the learned potential PET-MAD, 64 runs (162 atoms): 2,057 to 6,083 s each on 4 vCPUs (AMD EPYC, Intel Xeon).", "r²SCAN relaxation in VASP, 128 runs (162 atoms): 1,213 to 7,098 s each on 16 vCPUs (AMD EPYC, Intel Xeon).", "HSE06 single point in VASP, 4 runs (162 atoms): 1,849 to 2,240 s each on 16 vCPUs (AMD EPYC, Intel Xeon)."]}